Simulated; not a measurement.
{"formula": "CeYTh2Se4", "space_group": "P2/m", "property": "relaxed structure and formation energy", "method": {"name": "r²SCAN+rVV10", "program": "our DFT code", "known_error": "On compounds with a large volume per atom in our tests, it missed measured formation enthalpies by 0.06 eV per atom and volumes by 1.7% on average. Its competing phases and elements may have used any of our builds. Put on one zero, their energies agreed within 0.13 meV per atom in nine of ten, but about one magnetic run in fifty ended in another state."}, "notes": ["A learned potential took the relaxation's first steps, and DFT finished it. No distortion of lower symmetry was looked for, except any that an order of spins or orbitals brings, so the crystal may be unstable against one.", "The values with spin–orbit coupling rest on a further run, with no atom moved and the spins started along c. All the others leave it out. In our tests on ThN and ThTe, the coupling raised the formation energy by 0.01 eV per atom in our DFT code, but by 0.06 and 0.03 in VASP.", "The hull is built from a list of measured and predicted phases of these elements, in the same method. Most of those were relaxed by a learned potential and then loosely by DFT, which in a few left the potential's cell as it was.", "In our tests the cohesive energies of 22 transition metals missed by 0.4 eV per atom on average, and a compound carries its elements' errors in proportion.", "In our tests the cohesive energies of Th to Cm missed by up to 1 eV per atom.", "The states at the Fermi level are averaged over about 0.1 eV.", "A label such as Th1 counts that element's sites, in the structure's order.", "Our list of phases has no other structure of this formula, so none was compared.", "r²SCAN leaves the 4f electron of trivalent Ce at the Fermi level, which can make an insulator a metal. A partly filled 4f shell has several states in r²SCAN, and a calculation can end in one that is up to 0.1 eV per atom above the lowest.", "Thorium has no stable isotope, so this crystal is radioactive.", "r²SCAN+rVV10 can give a metal moments that are too large, or that the real one lacks, and can choose the wrong order.", "The moment on Ce is the spin alone, without the orbital moment, which opposes the spin and is usually larger."], "structure": {"cell": {"a": 7.112, "b": 4.081, "c": 7.421, "beta": 108.37}, "sites": [["Ce", "1a", 0, 0, 0], ["Y", "1e", 0.5, 0.5, 0], ["Th", "1f", 0, 0.5, 0.5], ["Th", "1g", 0.5, 0, 0.5], ["Se", "2m", 0.2607, 0, 0.7621], ["Se", "2n", 0.2552, 0.5, 0.2428]], "relaxed_in": "r²SCAN+rVV10", "before_relaxation": {"source": "a calculated one from the Alexandria database", "space_group": "P2/m", "cell": {"a": 7.134, "b": 4.147, "c": 7.339, "beta": 109.05}, "sites": [["Ce", "1a", 0, 0, 0], ["Y", "1e", 0.5, 0.5, 0], ["Th", "1f", 0, 0.5, 0.5], ["Th", "1g", 0.5, 0, 0.5], ["Se", "2m", 0.2579, 0, 0.7607], ["Se", "2n", 0.2522, 0.5, 0.2423]]}}, "values": {"formation_energy_eV_per_atom": -1.899, "energy_above_hull_meV_per_atom": 25, "cohesive_energy_eV_per_atom": 5.92, "band_gap_eV": 0.0, "states_at_fermi_level_per_eV_per_atom": 0.71, "unenhanced_sommerfeld_coefficient_mJ_per_K2_per_mol_of_atoms": 1.67, "density_g_per_cm3": 8.2, "volume_Å3_per_atom": 25.55, "magnetic_order": "antiferromagnetic", "kind_of_order_is_decided_in_this_method": true, "net_moment_μB_per_formula_unit": 0.0, "formation_energy_with_spin_orbit_eV_per_atom": -1.89, "band_gap_with_spin_orbit_eV": 0.0, "states_at_fermi_level_with_spin_orbit_per_eV_per_atom": 0.71, "dimensions_of_bonding": 3, "is_polar": false, "nearest_neighbours_Å": {"Y–Se": 2.87, "Ce–Se": 2.94, "Th–Se": 2.96}, "neighbours": {"Ce": "6 Se at 2.94 Å [CeSe₆ octahedron]", "Y": "6 Se (2 at 2.87 and 4 at 2.88 Å) [YSe₆ octahedron]", "Th1": "6 Se at 3.02 Å [ThSe₆ octahedron, angles 85 to 95°]", "Th2": "6 Se at 2.96 Å [ThSe₆ octahedron, angles 85 to 95°]", "Se1": "2 Y at 2.88 Å, 1 Ce at 2.94 Å and 3 Th (1 at 2.96 and 2 at 3.02 Å)", "Se2": "1 Y at 2.87 Å, 2 Ce at 2.94 Å and 3 Th (2 at 2.96 and 1 at 3.02 Å)"}, "lowest_mixture_of_other_formulas": [{"formula": "CeYSe2", "space_group": "R-3m", "share_of_atoms": 0.5, "formation_energy_eV_per_atom": -2.099, "structure_is_by_analogy": true}, {"formula": "ThSe", "space_group": "P4/nmm", "share_of_atoms": 0.5, "formation_energy_eV_per_atom": -1.748, "structure_is_from": "our own calculations"}], "energy_above_that_mixture_meV_per_atom": 25}, "notes_on_the_results": {"notes": ["Through its 6 Se, Ce shares edges with 2 Ce, 4 Y and 6 Th, and corners with 6 Th. Through its 6 Se, Y shares edges with 4 Ce, 2 Y and 6 Th, and corners with 6 Th. Through its 6 Se, Th1 shares edges with 4 Ce, 2 Y and 6 Th, and corners with 6 Y. Through its 6 Se, Th2 shares edges with 2 Ce, 4 Y and 6 Th, and corners with 6 Ce.", "The formation energy is relative to fcc Ce, hcp Y (ferromagnetic in r²SCAN+rVV10, unlike the real metal; the moments lower that metal by about 40 meV per Y atom), fcc Th and trigonal Se."]}, "run_times": {"relaxation_and_ground_state": ["The learned potential PET-MAD, first guess at the structure, which DFT may not use (8 atoms): 14 s on 4 vCPUs (AMD EPYC).", "Our DFT code, r²SCAN+rVV10 single point (8 atoms, 48 k-points, spin-polarised): 5.6 min on 4 vCPUs (Intel Xeon).", "Our DFT code, r²SCAN+rVV10 single point, 14 runs (spin-polarised): from 34 s (16 atoms, 120 k-points, light settings) to 9.7 min (16 atoms, 216 k-points) on 16 vCPUs, summing to 49 min.", "Our DFT code, r²SCAN+rVV10 relaxation, 4 runs (spin-polarised): from 2.6 min (8 atoms, 200 k-points, 7 steps) to 9.3 min (8 atoms, 432 k-points, 6 steps) on 16 vCPUs, summing to 27 min.", "Our DFT code, r²SCAN+rVV10 relaxation, 2 runs (16 atoms, spin-polarised, 5 steps): 12 min (100 k-points) and 17 min (216 k-points) on 32 vCPUs (Intel Xeon).", "Our DFT code, r²SCAN+rVV10 single point (8 atoms, 240 k-points, light settings): 13 s on 4 vCPUs (Intel Xeon).", "Our DFT code, r²SCAN+rVV10 single point, 3 runs (16 atoms, spin-polarised): from 22 s (120 k-points, light settings) to 1.8 min (216 k-points) on 16 vCPUs, summing to 3.5 min.", "Our DFT code, r²SCAN+rVV10 relaxation, with its SCF unconverged (16 atoms, 100 k-points, spin-polarised): 3.9 min on 16 vCPUs (Intel Xeon).", "Our DFT code, r²SCAN+rVV10 single point with band energies (16 atoms, 216 k-points, bands at 150 k-points, spin-polarised): 68 s on 16 vCPUs (AMD EPYC).", "Our DFT code, r²SCAN+rVV10 single point with density of states (16 atoms, 48 k-points, 384-point k-mesh for the density of states, spin-polarised): 95 s on 16 vCPUs (Intel Xeon).", "Our DFT code, r²SCAN+rVV10+SOC single point with density of states (16 atoms, 48 k-points, 384-point k-mesh for the density of states): 3.3 min on 16 vCPUs (Intel Xeon).", "Together these used 40 vCPU-hours."]}}